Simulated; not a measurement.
{"formula": "C13H16FN5O2S2", "space_group": "P-1", "property": "orbital make-up of the electronic states", "method": {"name": "r²SCAN+rVV10, with Löwdin's projections of the states", "program": "our DFT code", "known_error": "In our tests on 61 crystals, our DFT code and VASP agreed within 0.05 eV on a centre and 1 point on a share nine times in ten, but another choice of orbitals often changes a share by 10 to 60% of itself, and typically moves a centre by 0.1 eV, or by 0.3 for an early metal's d and 0.7 for a metal's p."}, "notes": ["Our DFT code projects the states on free atoms' orbitals, made orthogonal by Löwdin's method, and our own script averages over energy, so counts and shares are approximate.", "A shell's centre is the mean energy of the middle 80% of its filled states, over all its element's atoms, and its marks are the means around their 10% and 90% points. Its count includes its share of the bonds, so a formally empty shell has one too.", "Energies are from the valence-band top, and states are counted down to −12 eV. A shell may have gaps between its marks, so its centre is a mean and needn't be a level. Weight in a distant band can pull a mark far out, and the centre too.", "The shares of the highest filled and the lowest empty state are means over any states that are degenerate with them. Those within 0.3 eV can differ, since a flatter band nearby can outweigh that state.", "The rest of the states lies in shells that aren't named, such as most elements' outer s, or in no orbital, as between the atoms.", "The remaining notes are on the crystal's structure and ground state.", "In a crystal of molecules, the gap in r²SCAN+rVV10 was typically 35 to 45% narrower than by G₀W₀ in our tests."], "caution": "Some of these results are doubtful; see the notes after them.", "values": {"filled_shells": {"C 2p": {"electrons_per_atom": 2.8, "centre_eV": -5.19, "lower_mark_eV": -9.8, "upper_mark_eV": -1.7}, "H 1s": {"electrons_per_atom": 0.7, "centre_eV": -5.66, "lower_mark_eV": -10.4, "upper_mark_eV": -3.0}, "O 2p": {"electrons_per_atom": 4.8, "centre_eV": -3.58, "lower_mark_eV": -7.1, "upper_mark_eV": -1.7}, "N 2p": {"electrons_per_atom": 3.5, "centre_eV": -4.52, "lower_mark_eV": -9.5, "upper_mark_eV": -0.7}, "S 3p": {"electrons_per_atom": 2.6, "centre_eV": -4.73, "lower_mark_eV": -9.2, "upper_mark_eV": -1.2}, "F 2p": {"electrons_per_atom": 5.2, "centre_eV": -6.16, "lower_mark_eV": -9.4, "upper_mark_eV": -3.3}}, "shares_within_0.3_eV_of_the_valence_band_top_percent": {"N 2p": 55, "C 2p": 28, "S 3p": 8, "H 1s": 5, "O 2p": 1, "the rest": 3}, "shares_within_0.3_eV_of_the_conduction_band_bottom_percent": {"N 2p": 41, "C 2p": 39, "S 3p": 9, "H 1s": 1, "O 2p": 1, "the rest": 8}, "shares_of_the_highest_filled_state_percent": {"N 2p": 56, "C 2p": 30, "S 3p": 6, "H 1s": 5, "the rest": 2}, "shares_of_the_lowest_empty_state_percent": {"N 2p": 56, "C 2p": 24, "S 3p": 11, "H 1s": 1, "O 2p": 1, "the rest": 7}}, "structure": {"cell": {"a": 8.727, "b": 9.851, "c": 9.826, "alpha": 91.05, "beta": 105.74, "gamma": 111.91}, "sites": [["C", "2i", -0.0067, 0.2466, 0.2891], ["C", "2i", 0.061, 0.288, 0.4501], ["C", "2i", 0.252, 0.6859, 0.7917], ["C", "2i", 0.281, 0.0572, 0.7262], ["C", "2i", 0.2707, 0.731, 0.1613], ["C", "2i", 0.2953, 0.9489, 0.8317], ["C", "2i", 0.2816, 0.8216, 0.277], ["C", "2i", 0.3126, 0.6091, 0.1846], ["C", "2i", 0.3332, 0.7925, 0.4162], ["C", "2i", 0.3625, 0.5815, 0.3241], ["C", "2i", 0.3737, 0.6699, 0.4406], ["C", "2i", 0.4091, 0.2006, 0.1494], ["C", "2i", 0.4204, 0.6849, 0.8398], ["H", "2i", -0.0028, 0.196, 0.5024], ["H", "2i", 0.0189, 0.1521, 0.2591], ["H", "2i", 0.0387, 0.3838, 0.4829], ["H", "2i", 0.0579, 0.337, 0.2345], ["H", "2i", 0.1467, 0.0418, 0.6759], ["H", "2i", 0.153, 0.1384, 0.0387], ["H", "2i", 0.1999, 0.3144, 0.4868], ["H", "2i", 0.2273, 0.755, 0.0539], ["H", "2i", 0.2435, 0.9658, 0.9177], ["H", "2i", 0.3381, 0.0472, 0.6427], ["H", "2i", 0.2936, 0.2941, -0.0086], ["H", "2i", 0.3075, 0.5358, 0.0986], ["H", "2i", 0.349, 0.1695, 0.7824], ["H", "2i", 0.3413, 0.864, 0.5051], ["H", "2i", 0.4294, 0.964, 0.878], ["H", "2i", 0.4139, 0.6437, 0.5473], ["O", "2i", 0.0875, 0.9336, 0.1111], ["O", "2i", 0.1887, 0.0176, 0.3703], ["N", "2i", 0.1942, 0.7939, 0.7669], ["N", "2i", 0.2732, 0.4435, 0.8394], ["N", "2i", 0.2744, 0.216, 0.0581], ["N", "2i", 0.4048, 0.0986, 0.2351], ["N", "2i", 0.4201, 0.5505, 0.8662], ["S", "2i", 0.1089, 0.5043, 0.7795], ["S", "2i", 0.226, 0.9748, 0.2457], ["F", "2i", 0.399, 0.4613, 0.3469]], "relaxed_in": "r²SCAN+rVV10", "starting_structure": "a measured one from the Crystallography Open Database"}, "ground_state": {"method": "r²SCAN+rVV10", "program": "our DFT code", "energy_above_hull_meV_per_atom": 274, "magnetic_order": "none"}, "notes_on_the_results": {"notes": ["What a shell has below the lowest energy that is counted, as in the 2s bands of N, O and F, is left out, so its count can be short. That limit may run through a band here, so the marks and centres of H 1s may depend on it.", "The remaining notes are on the crystal's structure and ground state.", "Its volume ends 7% smaller than in the measured structure from which it began. The calculation leaves out thermal and zero-point expansion."]}, "run_times": {"this_property": ["Our DFT code, r²SCAN+rVV10 single point with density of states (78 atoms, 36 k-points, 252-point k-mesh for the density of states): 5.9 min on 16 vCPUs (Intel Xeon)."]}}